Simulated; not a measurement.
{"formula": "Y4GaTeSe2", "space_group": "P2/m", "property": "optical response and colour of a metal", "method": {"name": "r²SCAN+rVV10", "program": "dft", "known_error": "In our tests on 21 metals, its reflectance near 633 nm missed the measured one by 4 percentage points in the median, but by 19 to 28 in copper, TiN and AuAl₂, and in an earlier test by 38 in VN."}, "notes": ["The spectrum is that of independent particles, without local fields or spin–orbit coupling. The free electrons' damping isn't calculated, but taken as 0.1 eV. The transitions between bands are smeared by 0.1 eV, and their lifetimes, which would smooth peaks and dips, are left out.", "A reflectance is a flat surface's at normal incidence, and the colour is that of its mirror reflection in daylight. They and ε are means over polarisations. The film is free-standing and has that mean ε, and the sunlight is AM1.5G. The sphere is far smaller than the wavelength, and a value for a range is a mean over photon energy.", "The lowest plasmon is taken as the first energy at which ε₁ rises through zero with an ε₂ under 2, or under 5 if that zero is sharp. The strongest peak of energy loss can lie far higher. Over 8 eV ε₁ often grazes zero, so the plasmon can be many eV wide, and another zero could have counted. Its energy hasn't been tested against measurement."], "values": {"unscreened_plasma_energy_of_free_electrons_eV": 3.51, "least_unscreened_plasma_energy_over_polarisations_eV": 3.07, "polarisation_of_plasmon_and_onset": "in the direction in which the crystal conducts best", "lowest_plasmon_eV": 15.96, "interband_onset_eV": null, "reflectance_percent": {"450 nm": 28, "550 nm": 33, "633 nm": 38, "650 nm": 38}, "permittivity_at_633_nm": {"ε1": 0.98, "ε2": 8.5}, "interband_ε2": {"0.5 eV": 13, "0.75 eV": 18, "1 eV": 17, "1.25 eV": 14, "1.5 eV": 12, "2 eV": 8.1, "3 eV": 5.4, "5 eV": 7.7}, "colour_CIELAB": {"L*": 64, "a*": 2, "b*": 7, "C*": 7}, "sunlight_absorbed_by_an_opaque_piece_percent": 57, "daylight_through_a_10_nm_film_percent": 49, "width_of_hyperbolic_range_eV": 0.0, "absorption_of_a_small_sphere_in_water_um2_per_um3": {"400 to 700 nm": 22, "700 to 1350 nm": 10}, "mean_interband_ε2_from_800_to_2500_nm": 15}, "structure": {"cell": {"a": 7.222, "b": 4.106, "c": 7.318, "beta": 108.88}, "sites": [["Y", "2m", 0.255, 0, 0.7728], ["Y", "2n", 0.2463, 0.5, 0.236], ["Ga", "1a", 0, 0, 0], ["Te", "1f", 0, 0.5, 0.5], ["Se", "1e", 0.5, 0.5, 0], ["Se", "1g", 0.5, 0, 0.5]], "relaxed_in": "r²SCAN+rVV10", "starting_structure": "a calculated one from the Alexandria database"}, "ground_state": {"method": "r²SCAN+rVV10", "program": "dft", "energy_above_hull_meV_per_atom": 43, "magnetic_order": "none"}, "notes_on_the_results": {"notes": ["The free electrons' plasma energy is 3.51 eV (3.8 along b, 3.6 at 23° from a and 3.1 at 42° from c). The plasmon is given for light polarised in the direction in which the crystal conducts best. That polarisation's ε₁ first rises through zero at 2.04 eV, but with an ε₂ of 6.3 that is too damped to count as a plasmon. The lowest zero that is sharp, or has little loss, is the plasmon at 15.96 eV.", "Up to 8 eV, the mean ε₂ of the transitions between bands has local peaks of 18 at 0.8 eV and 7.7 at 5.4 eV. For light polarised in the direction in which the crystal conducts best, the ε₂ of the transitions between bands is already over 1 at 0.3 eV, the lowest energy that is looked at, so no onset is given. A clear window, in which it stays under 1 just above the plasmon, is looked for only where the plasmon lies under 5 eV.", "At 633 nm, by axis, ε is −0.40 + 6.8i along b, 1.3 + 9.0i at 13° from a and 2.0 + 9.7i at 32° from c.", "The absorption of a small sphere of it in water has no strong, clear peak between 0.5 and 5 eV. The sphere's plasmon needs ε₁ near −3.5 and a small ε₂.", "From 0.65 eV to 2.03 eV, ε₁ is negative for one polarisation and positive for another, and that is the widest of several such stretches. But to count as hyperbolic it has to be larger in size than ε₂ in both, and no such range is 0.05 eV wide. Within that stretch it comes nearest at 0.92 eV, where ε is −11 + 19i along b and 4.6 + 16i at 31° from a."]}, "run_times": {"this_property": ["r²SCAN+rVV10 single point with independent-particle optics (8 atoms, 300 k-points, 150-point k-mesh for the optics, 131 bands, k·p interpolation between the k-points): 39 s on 16 vCPUs (AMD EPYC)."]}}